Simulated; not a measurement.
{"formula": "CoU2O6", "space_group": "P321", "property": "refractive index and optical absorption", "method": {"name": "r²SCAN+U by independent particles, moved to HSE06's gap, without excitons, local fields, phonons or spin–orbit coupling", "program": "dft", "known_error": "We have no test on magnets, and in our tests on 54 other crystals with direct gaps over 1.2 eV, it missed the refractive index measured below the gap by 3% on average."}, "notes": ["Spin–orbit coupling, which is left out, splits a partly filled f shell, and may change the gap and this spectrum markedly.", "The onsets share the error of HSE06's gap. We have no test on such magnets, and in our tests on four magnetic dioxides of actinides HSE06 missed the measured gap by 0.3 eV on average.", "Coordinates of k are in the reciprocal axes of the conventional cell.", "The remaining notes are on the crystal's structure and ground state.", "The ground state's moments on uranium are the spins alone, without the orbital moments that spin–orbit coupling brings. The real moments on uranium, and their order, may be quite different, or they may vanish.", "In our tests on oxides, the gap in r²SCAN with a U missed measured ones by 0.5 eV on average, and was about as often too wide as too narrow.", "With spin–orbit coupling a gap in r²SCAN+U is usually too narrow, so it needn't be nearer the real one than the gap without.", "r²SCAN+U can choose the wrong magnetic order, or give one to a crystal that really has none."], "values": {"refractive_index_at_long_wavelengths": 2.18, "electronic_permittivity": 4.74, "refractive_index_at_589_nm": 2.25, "birefringence_at_long_wavelengths": 0.002, "birefringence_at_589_nm": 0.0, "abbe_number": 23, "onset_of_direct_absorption_at_1_per_μm_eV": 3.81, "onset_above_band_gap_eV": 0.23, "onset_of_direct_absorption_at_10_per_μm_eV": 4.26, "direct_absorption_at_589_nm_per_μm": 0, "efficiency_of_an_ideal_solar_cell_0.5_μm_thick_by_direct_absorption_percent": 0.4}, "structure": {"cell": {"a": 9.172, "c": 4.988}, "sites": [["Co", "1a", 0, 0, 0], ["Co", "2d", "1/3", "2/3", 0.4946], ["U", "3e", 0.354, 0, 0], ["U", "3f", 0.6882, 0, 0.5], ["O", "6g", 0.1109, 0.5673, 0.2643], ["O", "6g", 0.1007, 0.2236, 0.2238], ["O", "6g", 0.2181, 0.4441, 0.7257]], "relaxed_in": "r²SCAN+U (U = 2.3 eV on Co and 1 eV on uranium)", "starting_structure": "a calculated one from the Materials Project"}, "ground_state": {"method": "r²SCAN+U", "program": "dft", "energy_above_hull_meV_per_atom": 0, "magnetic_order": "ferrimagnetic"}, "notes_on_the_results": {"notes": ["Every transition is moved up by 1.28 eV, which makes the least direct gap 3.62 eV, as in HSE06. The band gap in HSE06 is 3.59 eV, and without a phonon or the flip of a spin nothing is absorbed between the two.", "The transition across r²SCAN+U's least direct gap, at a point near k = (0.25, 0.25, 0), is forbidden or nearly so: its Kane energy 2|p|²/m is under 0.01 eV. The first transition at that point whose mean Kane energy is 1 eV or more lies 2.16 eV higher.", "The polarisations' onsets lie close together: their spread, from where one reaches 1 per μm to where all do, is 0.04 eV.", "Up to 11 eV, the mean ε₂, smoothed, has peaks of 2.8 at 4.6 eV, 4.8 at 5.9 eV and 5.4 at 8.5 eV.", "In a magnet one shift for all transitions is crude, and those within an ion's own shell, which colour many such crystals, are missing. With uranium, spin–orbit coupling could lower the edge by anything from almost nothing to about 1.2 eV, depending on which states form it. If p, d or f levels of uranium form a band edge, spin–orbit coupling mixes them, which can brighten a weak or forbidden transition, though not one that parity forbids. r²SCAN+U misplaces the f levels of uranium, so the transitions from or to them are unreliable."]}, "run_times": {"this_property": ["HSE06 single point with band energies (27 atoms, 36 k-points, bands at 9 k-points, spin-polarised): 64 min on 16 vCPUs (AMD EPYC).", "HSE06 single point with band energies (27 atoms, 36 k-points, bands at 9 k-points, spin-polarised): 7.6 min on 32 vCPUs (AMD EPYC).", "PBEsol+U single point, 2 runs (27 atoms, 9 k-points, spin-polarised): 33 to 44 s each on 4 vCPUs (AMD EPYC).", "PBEsol+U search for the lowest filling of the orbitals (27 atoms, 9 k-points, spin-polarised, light settings): 2.9 min on 4 vCPUs (AMD EPYC).", "r²SCAN+U single point with independent-particle optics, 2 runs (27 atoms, 128 k-points, spin-polarised): 2.3 min (1 k-point for the optics, 126 empty bands) and 43 min (166 empty bands) on 16 vCPUs (AMD EPYC).", "Together these used 34 vCPU-hours."]}}